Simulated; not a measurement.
{"formula": "Y3CuGeS7", "space_group": "P6_3", "property": "point defect", "of": {"defect": "Cu on Y's site"}, "method": {"name": "DD-RSH-CAM supercell at one k-point, with the atoms held where r²SCAN left them after a search in PBEsol, and corrected for its size", "program": "VASP 6.6.1, with our DFT code for the band gap and the permittivities, and pydefect 0.10.1 for the correction"}, "notes": ["Charges from +2 to −4 were calculated, in a supercell of 48 atoms whose images lie 9.8 Å apart. There, at one mean-value k-point, away from Γ, VASP relaxed 26 defect structures with PBEsol, and then, with r²SCAN, the best at each charge that the defect held. A relaxation stops, often at its first step in the second functional, once it is predicted to gain under 4 meV more in the first or 8 meV in the second, and that gain is counted. One that runs out of steps may have up to 50 meV left. The size correction (after Kumagai and Oba) uses a static permittivity of 14.6 to 16.4 by axis.", "Only the nearest neighbours are listed, so longer bonds may be left out.", "The remaining notes are on the crystal's structure and ground state.", "r²SCAN puts Cu's and Ag's filled d levels too high, so such a compound's gap is typically 0.6 to 1.1 eV too narrow, and can close."], "caution": "Some of these results are doubtful; see the notes after them.", "values": {"host_band_gap_eV": 3.27, "stable_charges": null, "transition_levels": [{"charges": "+1/-1", "above_valence_band_eV": null, "below_conduction_band_eV": null}, {"charges": "-1/-2", "above_valence_band_eV": null, "below_conduction_band_eV": null}, {"charges": "-2/-4", "above_valence_band_eV": null, "below_conduction_band_eV": null}]}, "structure": {"cell": {"a": 9.844, "c": 5.855}, "sites": [["Y", "6c", 0.1359, 0.3582, 0], ["Cu", "2a", 0, 0, 0.0673], ["Ge", "2b", "1/3", "2/3", 0.4185], ["S", "2b", "1/3", "2/3", 0.7929], ["S", "6c", 0.0987, 0.577, 0.2593], ["S", "6c", 0.1013, 0.2581, 0.5462]], "relaxed_in": "r²SCAN", "starting_structure": "a calculated one from the Materials Project"}, "ground_state": {"method": "r²SCAN", "program": "our DFT code", "energy_above_hull_meV_per_atom": 0, "magnetic_order": "none"}, "notes_on_the_results": {"notes": ["VASP then ran DD-RSH-CAM on seven of the defect's structures and on the perfect cell, with the atoms held. Those are the states that were stable in r²SCAN or might become so, with any other spin that lay lowest in PBEsol but that neither of the two could hold, and the hybrid hasn't tested any other charge. The valence-band top is the perfect cell's highest level, moved by r²SCAN's step from its k-point to the true top, and the gap of 3.3 eV is DD-RSH-CAM's by our DFT code. DD-RSH-CAM's share of exact exchange falls from 100% at short range to 14% at long range, which is the inverse of the crystal's electronic permittivity, and is half way between at 0.4 Å. In our tests DD-RSH-CAM gives Cu₂O its measured gap, but makes those of CuCl, CuBr and CuI 0.5 to 0.8 eV too wide.", "The study in r²SCAN has these doubts. The energy at a charge of +2 turns on whether one of its orbitals shifts with a band edge from r²SCAN to HSE06, so neither that nor its levels are settled. A separate search, for the crystal's doping limits, found this defect lower, with a formation energy at the valence-band top of 2.70 eV at a charge of −1. So which charges are stable isn't settled, nor is any level or energy that this undercuts. Whether a charge more positive than 0 is stable isn't known, since that turns on an energy that this method can't give. The hybrid ran only on its structures, so a level beside a charge of 0, −1 and −2 isn't settled here either.", "As the Fermi level rises through the gap, the defect's charge seems to go from +1 to −1, then −2, then −4. (+1/−1) isn't settled: at a charge of 0, a further hole may well be held like the one before it, but this method can't show by how much. Whatever that state's energy, the charges +1 and −1 cross 0.43 eV above the valence-band top and 2.84 eV below the conduction-band bottom, so the acceptor level is at least that deep. The charge of +1 may not be stable at all, since the state at a charge of 0 may lie lower. (−1/−2) isn't settled, and came out 2.08 eV above the valence-band top and 1.19 eV below the conduction-band bottom. (−2/−4) isn't settled, and came out 3.01 eV above the valence-band top and 0.26 eV below the conduction-band bottom. It takes more than one electron at once (negative U), and there the charge −3 lies 0.42 eV higher.", "Counting from the valence-band top, the study from r²SCAN's energies, in HSE06's gap of 2.9 eV, has (+2/0) at 0.14 eV; (0/−1) at 0.66 eV; (−1/−2) at 1.33 eV; (−2/−4) at 2.75 eV. That puts (+2/0) 2.72 eV, (0/−1) 2.20 eV, (−1/−2) 1.53 eV and (−2/−4) 0.11 eV below HSE06's conduction-band bottom. Not all of that study's levels are settled.", "At a charge of −2, it has 3 S at 2.22 to 2.34 Å and 1 Cu at 2.38 Å, where Y had 8 S at 2.74 to 3.31 Å and 1 Cu at 3.11 Å (of which 5 S are now 3.15 to 4.46 Å away), and lies 1.6 Å off the site. At a charge of −1, with one unpaired electron and 83% of the atoms' spin on one Cu, it has 5 S at 2.39 to 2.56 Å, where Y had 8 S at 2.74 to 3.31 Å and 1 Cu at 3.11 Å (of which 1 Cu is now 3.59 Å away and 3 S are now 3.71 to 4.13 Å away), and lies 0.9 Å off the site. At a charge of −4, it has 4 S at 2.26 to 2.77 Å and 1 Cu at 2.43 Å, where Y had 8 S at 2.74 to 3.31 Å and 1 Cu at 3.11 Å (of which 4 S are now 3.22 to 4.32 Å away), and lies 1.4 Å off the site. At a charge of +1, with one unpaired electron and 84% of the atoms' spin on one Cu, it has 4 S at 2.21 to 2.35 Å, where Y had 8 S at 2.74 to 3.31 Å and 1 Cu at 3.11 Å (of which 1 Cu is now 4.14 Å away and 4 S are now 3.06 to 4.34 Å away), and lies 1.3 Å off the site, and one S atom has moved 1.4 Å towards the defect's site, and two S have formed a bond of 2.11 Å.", "At a charge of +1, DD-RSH-CAM leaves a force of 1.0 eV/Å, net of any in the perfect cell, on an atom, so that state might gain up to some tenths of an eV by relaxing.", "Where Cu has a partly filled d or f shell, its levels are less sure, since its structures and spins come from semilocal functionals, and a hybrid too can misplace such a shell. That near the conduction-band bottom, and at so high a charge, (−2/−4) may not lie in the gap at all, given the error of the correction for the cell's size. Not every starting structure settled in the search for a distortion that traps a hole at a charge of −4, so a lower state at a charge of −3 may have been missed.", "These further numbers aren't settled. By DD-RSH-CAM's own states, at +2, +1, 0, −1, −2, −3 and −4, (0/−1) lies 0.33 eV inside the valence band."], "on_the_method": {"known_error": "This sort of defect wasn't checked systematically, but donors' levels deeper than 0.1 eV were 0.4 eV from measured ones on average, and anion vacancies' 0.2 eV."}}, "run_times": {"this_property": ["Our DFT code, r²SCAN DFPT permittivity and Born charges with their ground state (24 atoms, 45 k-points, further k-points of its own for the field's response): 34 s on 16 vCPUs (AMD EPYC).", "Our DFT code, RPA@r²SCAN dielectric matrix at one q-point with its ground state (24 atoms, 2 k-points, 2,050 empty bands, 150 eV screening cutoff): 96 s on 16 vCPUs (AMD EPYC).", "Our DFT code, DD-RSH-CAM single point (24 atoms, 36 k-points): 6.7 min on 16 vCPUs (Intel Xeon).", "Our DFT code, DD-RSH-CAM's screened stand-in single point with band energies (24 atoms, 36 k-points, bands at 3 k-points): 5.8 min on 16 vCPUs (AMD EPYC).", "Our DFT code, r²SCAN single point (24 atoms, 36 k-points): 18 s on 4 vCPUs (AMD EPYC).", "Our DFT code, HSE06 single point with band energies (24 atoms, 36 k-points, bands at 3 k-points): 3.8 min on 16 vCPUs (AMD EPYC).", "Our DFT code, r²SCAN single point with band energies (24 atoms, 45 k-points, bands at 4 k-points): 28 s on 4 vCPUs (AMD EPYC).", "Our DFT code, r²SCAN DFPT Γ-point phonons, permittivity and Born charges with their ground state (24 atoms, 45 k-points, further k-points of its own for the field's response): 2.0 min on 16 vCPUs (AMD EPYC).", "pydefect, finite-size charge corrections, 34 runs: 2 to 4 s each on 4 vCPUs, summing to 81 s.", "Its runs, timed or not, include those on the perfect crystal, and the semilocal search for the defect's structures."]}}